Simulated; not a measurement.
{"formula": "ScPdSb", "space_group": "F-43m", "property": "point defect", "of": {"defect": "Sc vacancy"}, "method": {"name": "r²SCAN supercell at one k-point, searched from several starting structures in PBEsol, corrected for its size, and set against HSE06's band edges", "program": "VASP 6.6.1, with our DFT code for the band edges and the permittivity, and pydefect 0.10.1 for the correction", "known_error": "This sort of defect wasn't checked systematically, but donors' levels deeper than 0.1 eV were 0.4 eV from measured ones on average, and anion vacancies' 0.6 eV; formation energies were 0.5 eV off for Schottky and Frenkel pairs, nearly all in halides, and a like calculation of neutral oxygen vacancies was 0.8 eV off."}, "caution": "Some of these results are doubtful; see the notes after them.", "values": {"host_band_gap_eV": 0.47, "stable_charges": [-1, -3], "further_charges_may_be_stable": true, "transition_levels": [{"charges": "-1/-3", "above_valence_band_eV": null, "below_conduction_band_eV": null}], "formation_energy_with_fermi_level_at_valence_band_top_eV": {"-1": null, "-2": 1.18, "-3": 1.19}, "formation_energy_with_fermi_level_in_mid_gap_eV": 0.48, "growth_for_these_energies": {"favours_the_defect": "most", "chemical_potentials_from_elements_at_0_K_eV": {"Sc": -2.56}, "in_equilibrium_with": ["solid PdSb from the Materials Project"]}, "opposite_growth": {"chemical_potentials_from_elements_at_0_K_eV": {"Sc": -0.64}, "in_equilibrium_with": ["solid ScSb from the Materials Project", "solid ScPd from the Materials Project"], "adds_to_formation_energy_eV": 1.93}}, "structure": {"cell": {"a": 6.342}, "sites": [["Sc", "4a", 0, 0, 0], ["Pd", "4c", 0.25, 0.25, 0.25], ["Sb", "4b", 0.5, 0.5, 0.5]], "relaxed_in": "r²SCAN", "starting_structure": "a calculated one from the Materials Project"}, "ground_state": {"method": "r²SCAN", "program": "our DFT code", "energy_above_hull_meV_per_atom": 0, "magnetic_order": "none"}, "notes_on_the_results": {"notes": ["Charges from +3 to −3 were calculated, in a supercell of 48 atoms whose images lie 11.0 Å apart. There, at one mean-value k-point, away from Γ, VASP relaxed 17 defect structures with PBEsol, and then, with r²SCAN, the best at each charge that the defect held. A relaxation stops, often at its first step in the second functional, once it is predicted to gain under 4 meV more in the first or 8 meV in the second, and that gain is counted. One that runs out of steps may have up to 50 meV left. The size correction (after Kumagai and Oba) uses a static permittivity of 19.4.", "Aligned by the mean electrostatic potential, HSE06's valence-band top lies 0.02 eV below r²SCAN's, and its conduction-band bottom 0.10 eV above r²SCAN's, whose gap is 0.34 eV with the supercell's settings. These values leave out spin–orbit coupling, which narrows the ground state's gap by 0.06 eV. Unless it is said below, a deep level stays put while those edges move, so its depth changes by that edge's shift.", "The level (−1/−3) isn't given: a further hole may well be held like the one before it, but this method can't show how deeply. It isn't known whether the defect can turn positive.", "At a charge of −2, with one unpaired electron, its 4 nearest Pd (at first 2.75 Å away) move about 0.1 Å outwards, and its 6 nearest Sb (at first 3.17 Å away) move about 0.05 Å inwards. At a charge of −3, its 4 nearest Pd (at first 2.75 Å away) move about 0.1 Å outwards, and its 6 nearest Sb (at first 3.17 Å away) move about 0.05 Å inwards.", "These further numbers aren't settled. By r²SCAN's own states, at +3, +2, +1, 0, −1, −2 and −3, (0/−1) lies 0.25 eV inside the valence band, and (−1/−2) lies 0.11 eV inside the valence band. A carrier in a wide orbital is counted from its band edge there, and moves with it from r²SCAN to HSE06. The energy of so spread a hole depends on the cell. At its one k-point, the perfect crystal's highest filled level lies 0.51 eV below the valence-band top.", "Whether a charge more positive than −1 is stable isn't known, since that turns on an energy that this method can't give.", "These numbers aren't settled, and are only for information. With the Fermi level at the valence-band top, the formation energy came out at 3.35 eV at a charge of +3, 2.55 eV at +2, 1.92 eV at +1, 1.08 eV or less at 0 and 1.10 eV or less at −1. A bound isn't a run's energy, but that of the next charge with a weakly bound carrier added.", "With the Fermi level less than 0.07 eV below the conduction-band bottom its energy is below zero, so it would form until it had pushed the Fermi level back.", "The remaining notes are on the crystal's structure and ground state.", "Without spin–orbit coupling, a narrow gap in r²SCAN of a compound of Sb, Te, Hg or Tl can be too wide as well as too narrow."]}, "run_times": {"this_property": ["Our DFT code, r²SCAN single point (3 atoms, 5×5×5 k-mesh): 5 s on 4 vCPUs (AMD EPYC).", "Our DFT code, HSE06 single point with band energies (3 atoms, 6×6×6 k-mesh, bands at 1 k-point): 17 s on 16 vCPUs (AMD EPYC).", "Our DFT code, r²SCAN single point with band energies (3 atoms, 7×7×7 k-mesh, bands at 4 k-points): 6 s on 4 vCPUs (AMD EPYC).", "Our DFT code, r²SCAN DFPT Γ-point phonons, permittivity and Born charges with their ground state (3 atoms, 7×7×7 k-mesh, further k-points of its own for the field's response): 25 s on 4 vCPUs (AMD EPYC).", "pydefect, finite-size charge corrections, 21 runs: 1 to 3 s each on 4 vCPUs, summing to 46 s.", "Its runs, timed or not, include those on the perfect crystal, and any on an element, but not those behind its hull of competing phases."]}}